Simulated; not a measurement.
{"formula": "PtInBi", "space_group": "F-43m", "property": "optical response and colour of a metal", "method": {"name": "r²SCAN", "program": "dft", "known_error": "In our tests on 21 metals, its reflectance near 633 nm missed the measured one by 4 percentage points in the median, but by 19 to 28 in copper, TiN and AuAl₂, and in an earlier test by 38 in VN."}, "notes": ["The spectrum is that of independent particles, without local fields or spin–orbit coupling. The free electrons' damping isn't calculated, but taken as 0.1 eV. The transitions between bands are smeared by 0.1 eV, and their lifetimes, which would smooth peaks and dips, are left out.", "A reflectance is a flat surface's at normal incidence, and the colour is that of its mirror reflection in daylight. They and ε are means over polarisations. The film is free-standing and has that mean ε, and the sunlight is AM1.5G. The sphere is far smaller than the wavelength, and a value for a range is a mean over photon energy. The dip is the lowest clear local minimum from 390 to 750 nm, and its place is only rough.", "The lowest plasmon is taken as the first energy at which ε₁ rises through zero with an ε₂ under 2, or under 5 if that zero is sharp. The strongest peak of energy loss can lie far higher. Over 8 eV ε₁ often grazes zero, so the plasmon can be many eV wide, and another zero could have counted. Its energy hasn't been tested against measurement."], "structure": {"cell": {"a": 6.62}, "sites": [["Pt", "4a", 0, 0, 0], ["In", "4c", 0.25, 0.25, 0.25], ["Bi", "4d", 0.75, 0.75, 0.75]], "relaxed_in": "r²SCAN", "starting_structure": "a calculated one from the Alexandria database"}, "values": {"unscreened_plasma_energy_of_free_electrons_eV": 5.74, "lowest_plasmon_eV": 12.47, "interband_onset_eV": null, "reflectance_percent": {"450 nm": 55, "550 nm": 59, "633 nm": 57, "650 nm": 57}, "permittivity_at_633_nm": {"ε1": -2.1, "ε2": 22}, "dip_in_reflectance": {"wavelength_nm": 410, "reflectance_percent": 50}, "interband_ε2": {"0.5 eV": 31, "0.75 eV": 36, "1 eV": 34, "1.25 eV": 27, "1.5 eV": 21, "2 eV": 22, "3 eV": 12, "5 eV": 10}, "plasmonic_quality_−ε1/ε2_at_633_nm": 0.09, "colour_CIELAB": {"L*": 82, "a*": -4, "b*": 3, "C*": 5}, "sunlight_absorbed_by_an_opaque_piece_percent": 37, "daylight_through_a_10_nm_film_percent": 20, "absorption_of_a_small_sphere_in_water_um2_per_um3": {"400 to 700 nm": 16, "700 to 1350 nm": 5.4}, "mean_interband_ε2_from_800_to_2500_nm": 31}, "ground_state": {"method": "r²SCAN", "program": "dft", "energy_above_hull_meV_per_atom": 84, "magnetic_order": "none"}, "notes_on_the_results": {"notes": ["With the transitions between bands, the lowest plasmon lies at 12.47 eV, where the mean ε₁ rises through zero and ε₂, with the free electrons' part, is 0.97.", "Up to 8 eV, the mean ε₂ of the transitions between bands has local peaks of 37 at 0.7 eV and 11 at 5.1 eV. It is already over 1 at 0.3 eV, the lowest energy that is looked at, so no onset is given. A clear window, in which it stays under 1 just above the plasmon, is looked for only where the plasmon lies under 5 eV.", "The absorption of a small sphere of it in water has no strong, clear peak between 0.5 and 5 eV, but rises to 48 μm² per μm³ by 5 eV. The sphere's plasmon needs ε₁ near −3.5 and a small ε₂."]}, "run_times": {"this_property": ["r²SCAN single point with independent-particle optics (3 atoms, 9×9×9 k-mesh, 50 bands, k·p interpolation between the k-points): 18 s on 4 vCPUs (AMD EPYC)."]}}